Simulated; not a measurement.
{"formula": "PbSnBrCl3", "space_group": "Cmcm", "property": "spin–orbit splittings at the band edges", "method": {"name": "r²SCAN with spin–orbit coupling", "program": "dft", "known_error": "In our tests on 11 semiconductors with no atom heavier than tellurium, r²SCAN's split-off energies were typically 5% under the measured ones (in Carrier and Wei, arXiv:cond-mat/0403409), while its gaps are usually too narrow, and its spin splittings have had only one test against measurement (Sakano et al., arXiv:1205.3005)."}, "notes": ["The bands, and so the gap, were made self-consistent with spin–orbit coupling, with no atom moved.", "The crystal has an inversion, which with time reversal keeps every level twofold, so no band's spins are split.", "Coordinates of k are in the reciprocal axes of the conventional cell.", "The remaining notes are on the crystal's structure and ground state.", "Without spin–orbit coupling, the gap in r²SCAN+rVV10 of a halide of Tl or Pb is typically about 10% too narrow."], "structure": {"cell": {"a": 4.231, "b": 17.057, "c": 11.527}, "sites": [["Pb", "4c", 0, 0.3535, 0.25], ["Sn", "4a", 0, 0, 0], ["Br", "4c", 0, 0.7404, 0.25], ["Cl", "4c", 0, 0.9897, 0.25], ["Cl", "8f", 0, 0.3888, 0.0032]], "relaxed_in": "r²SCAN+rVV10", "starting_structure": "a calculated one from the Alexandria database"}, "values": {"r²SCAN_gap_without_the_coupling_eV": 2.54, "r²SCAN_gap_with_the_coupling_eV": 2.48, "valence_top_at": "near k = (0.31, 0.25, 0)", "conduction_bottom_at": "zone-boundary point k = (0.5, 0.5, 0)", "valence_spin_splitting_meV": 0, "valence_spin_splitting_coefficient_α_eV_Å": 0, "conduction_spin_splitting_meV": 0, "conduction_spin_splitting_coefficient_α_eV_Å": 0}, "ground_state": {"method": "r²SCAN+rVV10", "program": "dft", "energy_above_hull_meV_per_atom": 132, "magnetic_order": "none"}, "notes_on_the_results": {"notes": ["Without the coupling, neither edge is a threefold level that lies clear of the other bands, so no split-off energy is given."]}, "run_times": {"this_property": ["r²SCAN single point, 2 runs (12 atoms): 11 s (24 k-points) and 18 s (120 k-points) on 4 vCPUs (Intel Xeon).", "r²SCAN single point with band energies (12 atoms, 24 k-points, bands at 48 k-points): 11 s on 16 vCPUs (Intel Xeon).", "r²SCAN single point with band energies, 2 runs (12 atoms, 24 k-points): 17 s (bands at 24 k-points) and 21 s (bands at 25 k-points) on 4 vCPUs (Intel Xeon).", "r²SCAN+SOC single point with band energies (12 atoms, 24 k-points, with a search for the band edges over many further k-points): 15 s on 16 vCPUs (Intel Xeon).", "Together these used 11 vCPU-minutes."]}}